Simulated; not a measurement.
{"formula": "Ti6O", "space_group": "P-31c", "property": "surface energy and work function", "of": {"face": "(0 0 0 1)", "terminations": ["O, with 3 Ti at 1.24 Å beneath it as cut", "3 Ti, with 3 Ti at 2.25 Å beneath it as cut"]}, "method": {"name": "r²SCAN on a slab", "program": "dft", "known_error": "In our r²SCAN tests, work functions were 0.2 eV too low on average and up to 0.7 (37 faces of 16 crystals), and five elements' mean surface energies within 21% of measurement; compounds' are untested."}, "notes": ["The surface stress is rough: in our test on one face of a metal, it went from 0.8 to 1.9 N/m with the mesh and the thickness.", "The cut breaks 39.9 Ti–Ti (2.98 to 3.03 Å) and 13.3 Ti–O (2.09 Å) bonds per nm², for the two new faces together.", "The slab's two sides differ, so its energy and stress are their means, and any pair of numbers is in the order of the terminations.", "The slab is bare and stoichiometric. A learned potential (PET-OMat) chose its cut and starting positions, from which r²SCAN relaxed it, with its middle held. A reconstruction may have been missed, and no other thickness was tried."], "structure": {"cell": {"a": 5.103, "c": 9.444}, "sites": [["Ti", "12i", -0.005, 0.3317, 0.619], ["O", "2c", "1/3", "2/3", 0.25]], "relaxed_in": "r²SCAN", "starting_structure": "a measured one from the Crystallography Open Database", "slab": {"atoms": 28, "thickness_A": 18.9, "surface_cell": {"a": 5.1, "b": 5.1, "gamma": 120.0}}}, "values": {"mean_surface_energy_J_per_m2": 2.14, "work_function_eV": [4.04, 4.55], "mean_tensile_surface_stress_averaged_over_directions_N_per_m": 0.6, "outer_atoms_move_out_from_slab_middle_A": [{"O": -0.27}, {"Ti": -0.05}]}, "ground_state": {"method": "r²SCAN", "program": "dft", "energy_above_hull_meV_per_atom": 0, "magnetic_order": "none"}, "notes_on_the_results": {"notes": ["Another cut of this face gives 2.13 J/m²."]}, "run_times": {"this_property": ["The learned potential PET-OMat, first guess at the structure, which DFT may not use (14 atoms): 9 s on 4 vCPUs (AMD EPYC).", "The learned potential PET-OMat, screening and relaxations of candidate slabs, 3 runs (at most 112 atoms): from 38 s (1 face) to 2.8 min (14 faces) on 16 vCPUs, summing to 4.2 min.", "r²SCAN relaxation in a fixed cell, 4 runs (cell with vacuum): from 90 s (28 atoms, 64 k-points, 5 steps) to 13 min (56 atoms, 40 k-points, 6 steps) on 16 vCPUs (AMD EPYC), summing to 28 min.", "r²SCAN single point, 8 runs: from 12 s (14 atoms, 847 k-points) to 4.0 min (70 atoms, 42 k-points, cell with vacuum) on 16 vCPUs, summing to 13 min.", "Together these used 12 vCPU-hours.", "These runs were for 4 cuts of its faces together."]}}